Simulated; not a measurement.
{"formula": "SrAu6Ge2", "space_group": "P4/mmm", "property": "Mössbauer parameters", "of": {"nucleus": "197Au"}, "method": {"name": "r²SCAN", "program": "dft", "known_error": "Those of linear gold(I) were 11 to 38% too small, and those of square-planar gold(III) up to 1.9 mm/s off, most of all where the measured one is near zero."}, "notes": ["Spin–orbit coupling is left out, which can move the gradients at and beside Au. In our tests it moved some heavy elements' by next to nothing, and Bi's in Bi₂Se₃ by over half."], "structure": {"cell": {"a": 4.594, "c": 8.445}, "sites": [["Sr", "1a", 0, 0, 0], ["Au", "1b", 0, 0, 0.5], ["Au", "1d", 0.5, 0.5, 0.5], ["Au", "4i", 0, 0.5, 0.2907], ["Ge", "2h", 0.5, 0.5, 0.1509]], "relaxed_in": "r²SCAN", "starting_structure": "a guess, made by putting other elements into a known structure and scaling its cell"}, "values": {"sites": {"Au1": {"isomer_shift_mm_per_s": null, "quadrupole_splitting_mm_per_s": 0.49, "Vzz_1e21_V_per_m2": 4.63, "asymmetry": 0, "Vzz_axis": "along c"}, "Au2": {"isomer_shift_mm_per_s": null, "quadrupole_splitting_mm_per_s": 0.57, "Vzz_1e21_V_per_m2": 5.4, "asymmetry": 0, "Vzz_axis": "along c (towards a neighbouring Ge)"}, "Au3": {"isomer_shift_mm_per_s": null, "quadrupole_splitting_mm_per_s": 1.07, "Vzz_1e21_V_per_m2": 9.38, "asymmetry": 0.66, "Vzz_axis": "at right angles to c"}}}, "ground_state": {"method": "r²SCAN", "program": "dft", "energy_above_hull_meV_per_atom": 37, "magnetic_order": "none"}, "notes_on_the_results": {"notes": ["The parameters are for atoms at rest. Velocities are for the γ ray of 77.3 keV. The splitting has the sign of eQVzz, for the ground level's tabulated quadrupole moment Q of +547 mb (Stone, IAEA, INDC(NDS)-0833, 2021). A site's number counts its element's sites in the structure's order.", "At Au1 the isomer shift comes out as −0.23 mm/s.", "At Au2 the isomer shift comes out as −0.32 mm/s.", "At Au3 the isomer shift comes out as +1.58 mm/s.", "By Löwdin's projections in the DFT code, Au1's d orbitals hold 9.81 electrons, and dxy + dx²−y² − (dxz + dyz)/2 − dz² is 0.00, with z along the axis of Vzz; Au2's d orbitals hold 9.74 electrons, and dxy + dx²−y² − (dxz + dyz)/2 − dz² is +0.04, with z along the axis of Vzz; Au3's d orbitals hold 9.68 electrons, and dxy + dx²−y² − (dxz + dyz)/2 − dz² is −0.08, with z along the axis of Vzz. These counts move charge from anions to cations, so they compare only between sites with like neighbours, and to about 0.03 electron. A positive imbalance makes Vzz more positive, but uneven p orbitals, which aren't counted, often outweigh it.", "The isomer shift is against a source in Pt, from the density at the nucleus by a straight line that is fitted to the measured shifts of 12 sites. It misses those by nearly a fifth of their range, so the shift isn't given as a value."]}, "run_times": {"this_property": ["r²SCAN single point with electric field gradients (9 atoms, 2,250 k-points): 1.7 min on 4 vCPUs (Intel Xeon).", "r²SCAN single point with electric field gradients on a coarser k-mesh as a check (9 atoms, 980 k-points): 44 s on 4 vCPUs (Intel Xeon).", "r²SCAN single point (9 atoms, 486 k-points): 25 s on 4 vCPUs (AMD EPYC).", "Together these used 11 vCPU-minutes."]}}